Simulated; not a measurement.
{"formula": "CdGeAs2", "space_group": "I-42d", "property": "relaxed structure and formation energy", "method": {"name": "r²SCAN+rVV10", "program": "dft", "known_error": "On compounds with a large volume per atom in our tests, it missed measured formation enthalpies by 0.06 eV per atom and volumes by 1.7% on average. Its competing phases and elements may have used one too. Put on one zero, their energies agreed within 0.13 meV per atom in nine of ten, but about one magnetic run in fifty ended in another state."}, "notes": ["A learned potential took the relaxation's first steps, and DFT finished it. No distortion of lower symmetry was looked for, except any that an order of spins or orbitals brings, so the crystal may be unstable against one.", "The hull is built from a list of measured and predicted phases of these elements, in the same method. Most of those were relaxed by a learned potential and then loosely by DFT, which in a few left the potential's cell as it was.", "Our list of phases has no other structure of this formula, so none was compared."], "caution": "Some of these results are doubtful; see the notes after them.", "values": {"formation_energy_eV_per_atom": -0.132, "energy_above_hull_meV_per_atom": 0, "cohesive_energy_eV_per_atom": 3.01, "band_gap_eV": 0.16, "gap_is_direct": true, "least_direct_gap_eV": 0.16, "density_g_per_cm3": 5.58, "volume_Å3_per_atom": 24.92, "magnetic_order": "none", "dimensions_of_bonding": 3, "is_polar": false, "nearest_neighbours_Å": {"Ge–As": 2.44, "Cd–As": 2.63}, "neighbours": {"Cd": "4 As at 2.63 Å [CdAs₄ tetrahedron, angles 107 to 116°]", "Ge": "4 As at 2.44 Å [GeAs₄ tetrahedron]", "As": "2 Ge at 2.44 Å and 2 Cd at 2.63 Å"}, "lowest_mixture_of_other_formulas": [{"formula": "Cd2GeAs4", "space_group": "Pnma", "share_of_atoms": 0.875, "formation_energy_eV_per_atom": -0.134, "structure_is_from": "the Materials Project"}, {"formula": "Ge", "share_of_atoms": 0.125}], "energy_above_that_mixture_meV_per_atom": -15}, "measured": ["The measured band gap is 0.56 eV, at room temperature, by infrared transmission, on a single crystal, taken here to be of the form with space group I-42d (Huang et al., Journal of Crystal Growth, 2016).", "The measured bulk modulus is 69.9 GPa (quoted by Toher et al., arXiv:1611.05714, 2016).", "The measured isotropic shear modulus is 29.5 GPa (quoted by Toher et al., arXiv:1611.05714, 2016).", "The measured isotropic Poisson's ratio is 0.315 (quoted by Toher et al., arXiv:1611.05714, 2016).", "The measured Debye temperature is 241 K, from the heat capacity (quoted by Toher et al., arXiv:1611.05714, 2016).", "The measured melting point is 943 K (quoted by Kildal, Technical Report AFML-TR-72-277, 1972).", "The measured thermal conductivity of the lattice is 4 W/(m K), at 300 K, on a polycrystal (quoted by Parker and Singh, arXiv:1203.1802, 2012).", "The measured highest Raman-active phonon that isn't an LO mode is 274 cm⁻¹, at room temperature, by Raman scattering, on a slice of an ingot (Romcevic et al., Physica B: Condensed Matter, 2024).", "The measured refractive index is 3.59, for light of 11 μm polarised along c, by refraction through a prism (quoted by Durvasula and Murarka, GACIAC HB-84-01, 1984).", "The measured refractive index is 3.503, for light of 11 μm polarised in the basal plane, by refraction through a prism (quoted by Durvasula and Murarka, GACIAC HB-84-01, 1984).", "A measured gap includes the effects of vibrations and of spin–orbit coupling, which usually narrow it, and an optical one is lower again by the exciton's binding. Where the gap is indirect, a value that isn't said to be direct or indirect may be the lowest direct gap.", "Measured: band gap 0.57 eV.", "Measured: band gap 0.55 eV (chalcopyrite).", "Measured: band gap 0.53 eV.", "Measured: band gap 0.53 eV (0 K).", "Measured: band gap 0.53 eV (chalcopyrite, 298 K).", "Measured: density 5.6 g/cm³ (chalcopyrite, pycnometric).", "Measured: density 5.6 g/cm³ (chalcopyrite, 298 K, crystalline).", "Measured: formation enthalpy -64.8 kJ/mol, or -0.168 eV/atom.", "Measured: formation enthalpy -0.168 eV/atom."], "structure": {"cell": {"a": 5.957, "c": 11.236}, "sites": [["Cd", "4a", 0, 0, 0], ["Ge", "4b", 0, 0, 0.5], ["As", "8d", 0.2784, 0.25, 0.125]], "relaxed_in": "r²SCAN+rVV10", "before_relaxation": {"source": "a calculated one from the Materials Project", "space_group": "I-42d", "cell": {"a": 5.978, "c": 11.329}, "sites": [["Cd", "4a", 0, 0, 0], ["Ge", "4b", 0, 0, 0.5], ["As", "8d", 0.2788, 0.25, 0.125]]}}, "notes_on_the_results": {"notes": ["With a gap as narrow as this crystal's, r²SCAN+rVV10 can put the wrong valley lowest, as it does in Ge.", "Through its 4 As, Cd shares corners with 4 Cd (Cd–As–Cd 102°) and 8 Ge. Through its 4 As, Ge shares corners with 8 Cd and 4 Ge (Ge–As–Ge 114°).", "The formation energy is relative to hcp Cd, diamond Ge and grey As.", "The relaxed crystal is itself among the listed phases, one from the Materials Project, and the Materials Project or the COD lists a sample in its space group.", "No moments survive from a start with parallel spins.", "The band gap is direct, at Γ.", "In r²SCAN+rVV10, a gap as narrow as this crystal's is often half the real one, or less."]}, "run_times": {"relaxation_and_ground_state": ["r²SCAN+rVV10 single point, 5 runs (8 atoms): from 4 s (75 k-points, light settings) to 9 s (256 k-points) on 4 vCPUs (AMD EPYC), summing to 35 s.", "r²SCAN+rVV10 relaxation (8 atoms, 200 k-points, 5 steps): 9 s on 16 vCPUs (AMD EPYC).", "r²SCAN+rVV10 single point with band energies, 3 runs (8 atoms, 147 k-points): from 8 s (bands at 3 k-points) to 13 s (bands at 70 k-points) on 4 vCPUs (AMD EPYC), summing to 30 s.", "Together these used 6.7 vCPU-minutes."]}}